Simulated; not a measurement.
{"formula": "CaPd3Bi2", "space_group": "C2/m", "property": "plasma frequency and Fermi velocity", "method": {"name": "r²SCAN", "program": "The DFT code and BoltzTraP2 26.3.1", "known_error": "In our tests on 28 metals, its plasma frequencies missed the measured ones by 13% in the median and were mostly too high, most of all in the magnets Fe and FeSn, at 1.7 and 2.6 times the measured."}, "notes": ["BoltzTraP2 interpolated the bands from 4978 irreducible k-points. The sums over the Fermi surface are at 300 K, without spin–orbit coupling. The plasma frequency is Drude's, unscreened. All electrons are taken to have one mean free path λ, which isn't calculated. Correlations that make electrons heavier are left out."], "structure": {"cell": {"a": 16.87, "b": 4.753, "c": 6.655, "beta": 99.62}, "sites": [["Ca", "4i", 0.1198, 0, 0.1585], ["Pd", "4i", 0.0679, 0, 0.6491], ["Pd", "4i", 0.2959, 0, 0.1008], ["Pd", "4i", 0.3673, 0, 0.5094], ["Bi", "4i", 0.2304, 0, 0.6971], ["Bi", "4i", 0.4837, 0, 0.2303]], "relaxed_in": "r²SCAN", "starting_structure": "a calculated one from the Alexandria database"}, "values": {"plasma_frequency_eV": 3.71, "rms_fermi_velocity_1e5_m_per_s": 5.26, "resistivity_times_mean_free_path_1e-16_ohm_m2": 20.2, "lowest_plasma_frequency_eV": 2.63, "highest_plasma_frequency_eV": 4.54, "resistivity_times_mean_free_path_along_best_axis_1e-16_ohm_m2": 13.5, "resistivity_times_mean_free_path_along_worst_axis_1e-16_ohm_m2": 36.5}, "ground_state": {"method": "r²SCAN", "program": "dft", "energy_above_hull_meV_per_atom": 19, "magnetic_order": "none"}, "notes_on_the_results": {"notes": ["The plasma frequency is 4.54 eV along b, 3.71 at 19° from a and 2.63 at 19° from the normal to the ab plane, with a root mean square of 3.71. On their own k-mesh, these sums have 0.42 states per eV and atom at the Fermi level.", "The resistivity times λ is 13.5 × 10⁻¹⁶ Ω m² along b, 21.0 at 5° from [10−1] and 36.5 at 25° from the normal to the ab plane, with a harmonic mean of 20.2."]}, "run_times": {"this_property": ["r²SCAN single point with band energies, 14 runs (12 atoms, 196 k-points): from 16 s (bands at 83 k-points) to 59 s (bands at 996 k-points) on 16 vCPUs (AMD EPYC), summing to 10 min.", "BoltzTraP2, band interpolation and Boltzmann transport, 4 runs (12 atoms, 6 bands): from 3 s (83 irreducible k-points) to 15 s (1,675 irreducible k-points) on 4 vCPUs (AMD EPYC), summing to 27 s.", "BoltzTraP2, band interpolation and Boltzmann transport (12 atoms, 6 bands, 4,978 irreducible k-points): 60 s on 32 vCPUs (Intel Xeon).", "Together these used 3.3 vCPU-hours."]}}